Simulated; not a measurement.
{"material": "amorphous SiO₂/largely crystalline HfO₂ with an oxide layer of 50% Tb and 50% W", "family": "dipole layers between amorphous silica and largely crystalline hafnia", "design": {"dopant": "W", "codopant": "Tb", "share": 50}, "added_cations_1e14_per_cm2": {"Tb": 3.63, "W": 3.63}, "method": "Learned potentials made this structure. NEP89 quenched the two films, and PET-MAD relaxed them, and then, with every mass set to 25 u, melted the middle of the stack at 5000 K, held it at 3200 K for 4.5 ps, cooled it to 1400 K in 9 ps and then to 100 K, and relaxed it. r²SCAN in our DFT code at 500 eV (PAW, Γ point, dipole correction) then relaxed it for up to 12 steps, towards 0.12 eV/Å. Atoms tagged 0 stayed where the potentials put them, and those tagged 2 moved as one body. The undoped stacks' and crystalline oxides' values were calculated beforehand in our DFT code, with the same PAW files. A threshold shift is the vacuum step of a blank, which is the same stack with a layer of HfO₂, less this stack's. The learned potential is poor for open 4f shells, so it melted Y in place of Tb, and only the DFT relaxation tells the two apart. There Tb is trivalent, with its 4f electrons held in the core, so their levels are left out of the gap.", "check_against_measurements": "This method missed its check: for six elements, differences between mean shifts were 0.32 V off, where 0.25 was allowed and predicting no change gives 0.44. That supports a large change's direction, and not its size. The other quantities are unchecked. No measured shift was compared for Tb. No measured shift was compared for W.", "limits": "There is no silicon channel, gate metal or fixed charge, and the layer was put at the interface by hand. The potentials have no explicit long-range electrostatics. PET-MAD's energies favour large dipoles more than r²SCAN's do, so it probably exaggerates differences between layers. The slab's free faces can set its gap. The melt's height is fixed by an assumed volume for each oxide, which the added thickness mostly repeats.", "note": "This is one small glass. Its step scatters from glass to glass by 0.6 to 1.2 V, depending on the layer, so only the mean of many is a prediction. A state's shares are as our DFT code divides it among the atoms, and another division would give other shares.", "caution": "Some of these results are doubtful; see the notes after them.", "zero_of_the_shifts": "The blank only adds HfO₂ to HfO₂, which should shift nothing, yet its vacuum step lies 0.26 ± 0.05 V from that of the stack with no layer, for an unknown cause. So the zero of these shifts is unsure by about that much, and those from the blank were mostly more negative than the measured ones. This layer's mean shift is negative from the blank and positive from the stack with no layer, so the calculation doesn't show which way it moves a threshold.", "threshold_shift_of_all_cells_V": {"mean": -0.208, "standard_error": 0.063, "cells": 125, "mean_from_the_stack_with_no_layer": 0.048}, "r2SCAN": {"vacuum_step_hafnia_less_silica_eV": -0.832, "slab_gap_eV": 3.116, "highest_filled_state_shares": {"O": 0.96, "Si": 0.0, "Hf": 0.03, "Tb": 0.0, "W": 0.0}, "lowest_empty_state_shares": {"O": 0.42, "Si": 0.02, "Hf": 0.0, "Tb": 0.01, "W": 0.55}, "threshold_shift_V": -0.668, "largest_force_left_eV_per_angstrom": 0.625, "dopants": {"Tb": {"effective_coordination_number": 5.11, "oxygen_bond_angstrom": 2.253, "share_of_its_oxygens_on_Si": 0.67, "share_of_its_oxygens_on_Hf": 0.06}, "W": {"effective_coordination_number": 4.28, "oxygen_bond_angstrom": 1.818, "share_of_its_oxygens_on_Si": 0.17, "share_of_its_oxygens_on_Hf": 0.39}}, "Si_O_Si_bridges": 40, "oxygens_on_one_Si": 16, "O_O_bonds": 0}, "structure_from_the_learned_potentials": {"cell_angstrom": [10.5, 10.5, 30.0], "elements": "O Si O O O O Si O O O Si O O O Si O O Si O Si O Si O O O Si O Si Si O Si Si O O O O Si O O O O O Si O O O O O Si Si Si Si O O O O O O O O Si O O Si Si Si O O Si O Si O O Hf O Hf Hf Hf Hf O Hf O Hf Hf O O Hf O Hf O Hf O Hf O O Hf O O O Hf O Hf O O O O O O O O O O Hf O O O O O O O O O O O Hf Hf Hf O Hf O O Hf O O O O Hf O Hf O Hf O O O O O Tb O Tb O Tb O O W W W O O O O Tb O O O W O O O O O", "tags": "01010000100110100100010101110100001000111101111011010101101111101001001111221122122112121211222211111221222112212122211112221221111212111222212111111111111111111111111111", "positions_angstrom": [[2.121, 7.28, 5.204], [6.82, 8.746, 9.856], [10.264, 1.556, 7.939], [8.58, 0.61, 12.428], [2.691, 8.242, 7.694], [8.355, 8.876, 6.759], [4.831, 10.38, 6.088], [0.05, 10.174, 5.979], [5.882, 0.633, 12.601], [6.27, 8.581, 8.327], [0.687, 0.964, 6.716], [4.786, 8.445, 13.401], [1.466, 2.578, 9.835], [10.127, 7.461, 5.575], [2.365, 7.219, 11.037], [0.096, 8.623, 7.991], [5.405, 4.219, 6.354], [4.599, 5.295, 10.025], [1.073, 3.748, 7.544], [0.381, 2.865, 8.698], [3.674, 9.359, 5.51], [9.171, 3.583, 10.828], [3.021, 3.514, 5.681], [7.814, 10.051, 9.98], [0.8, 4.905, 5.22], [8.36, 2.835, 15.486], [7.452, 6.578, 12.841], [7.315, 0.583, 13.454], [0.868, 6.426, 5.788], [5.801, 5.385, 11.101], [1.425, 3.586, 5.969], [3.498, 0.993, 8.311], [4.831, 1.484, 5.614], [4.603, 10.494, 7.68], [5.712, 9.012, 11.025], [6.742, 6.724, 6.597], [9.913, 8.779, 6.529], [4.023, 2.496, 7.913], [3.484, 1.129, 9.927], [3.782, 3.913, 10.229], [10.254, 0.195, 10.589], [8.368, 4.958, 11.179], [6.857, 8.356, 6.841], [3.667, 6.609, 10.315], [0.907, 6.889, 15.3], [9.804, 3.852, 9.372], [7.509, 7.326, 10.27], [1.055, 6.288, 7.407], [1.725, 5.389, 15.507], [7.217, 6.113, 11.329], [1.317, 7.613, 8.297], [8.652, 0.648, 10.808], [0.813, 2.128, 5.566], [2.005, 6.61, 12.444], [2.126, 0.716, 7.458], [7.082, 9.032, 18.779], [2.654, 2.436, 12.152], [6.137, 9.443, 5.845], [8.337, 2.194, 10.486], [1.234, 7.276, 9.868], [10.06, 7.508, 16.085], [10.136, 3.47, 12.108], [0.988, 0.217, 13.231], [5.452, 5.758, 6.968], [5.708, 9.477, 12.588], [3.242, 7.932, 6.176], [4.287, 6.706, 6.361], [7.107, 9.423, 13.594], [4.372, 2.923, 6.37], [5.309, 5.519, 8.574], [2.909, 2.56, 10.596], [1.425, 4.684, 16.942], [4.305, 9.996, 21.215], [5.98, 5.779, 20.261], [2.542, 3.362, 22.774], [4.292, 4.776, 23.26], [0.75, 2.336, 17.552], [8.332, 0.326, 19.393], [4.291, 10.023, 23.274], [6.046, 5.888, 22.98], [5.925, 8.958, 20.581], [9.54, 3.358, 22.779], [0.791, 4.773, 23.26], [2.509, 7.727, 20.427], [4.507, 4.63, 21.165], [2.541, 0.636, 22.978], [9.305, 7.708, 20.853], [4.29, 8.649, 24.746], [0.635, 5.722, 18.579], [7.788, 3.401, 24.733], [3.542, 0.579, 19.503], [4.157, 2.139, 20.681], [9.542, 2.107, 24.362], [2.541, 8.61, 22.79], [4.288, 3.404, 24.731], [0.793, 10.022, 23.274], [7.46, 0.632, 17.479], [7.556, 4.544, 21.172], [9.568, 5.872, 19.951], [9.412, 3.862, 20.548], [4.623, 9.357, 18.806], [7.794, 4.774, 23.264], [0.791, 6.208, 24.791], [8.29, 2.118, 20.378], [4.292, 0.965, 24.791], [6.039, 3.364, 22.776], [6.039, 8.611, 22.791], [5.929, 9.066, 16.174], [6.145, 3.81, 19.149], [0.792, 0.964, 24.792], [0.794, 3.402, 24.731], [10.261, 8.41, 12.39], [2.542, 7.355, 24.37], [2.041, 9.767, 19.989], [7.797, 6.208, 24.794], [9.541, 0.631, 22.983], [6.044, 0.636, 22.98], [2.408, 5.593, 19.714], [10.146, 0.904, 18.493], [0.79, 4.16, 21.222], [7.285, 7.24, 20.774], [9.543, 5.886, 22.976], [9.54, 8.607, 22.789], [4.292, 6.209, 24.79], [2.701, 3.755, 20.577], [7.79, 10.021, 23.276], [6.042, 2.112, 24.361], [6.156, 0.757, 19.711], [0.744, 9.559, 18.274], [2.216, 2.458, 19.126], [0.772, 7.418, 21.228], [2.542, 2.112, 24.36], [7.814, 9.811, 21.186], [2.54, 5.888, 22.975], [4.486, 1.33, 14.812], [5.964, 6.097, 18.288], [6.16, 2.6, 20.675], [7.792, 0.962, 24.796], [9.543, 7.354, 24.37], [0.792, 8.649, 24.746], [6.044, 7.357, 24.372], [4.554, 0.882, 17.434], [7.787, 8.648, 24.747], [8.535, 4.053, 14.448], [10.29, 3.724, 18.719], [8.898, 7.258, 14.987], [1.079, 2.559, 13.546], [3.197, 5.937, 15.197], [2.839, 7.74, 14.177], [0.972, 4.56, 14.331], [9.544, 5.528, 13.447], [1.977, 2.051, 15.657], [6.188, 5.613, 15.73], [0.719, 9.714, 11.834], [5.999, 4.565, 17.186], [3.308, 0.802, 15.934], [1.545, 7.672, 18.568], [4.609, 7.305, 20.602], [2.082, 0.47, 17.645], [9.672, 9.136, 19.526], [6.743, 7.449, 14.743], [7.619, 1.555, 14.673], [7.349, 3.332, 16.686], [4.454, 3.872, 16.971], [6.019, 10.047, 17.632], [10.412, 9.014, 16.516], [2.356, 8.914, 11.427], [2.854, 9.696, 15.318], [9.813, 6.574, 17.354], [9.821, 2.384, 16.029]]}, "structure_after_r2SCAN": {"cell_angstrom": [10.5, 10.5, 30.0], "elements": "O Si O O O O Si O O O Si O O O Si O O Si O Si O Si O O O Si O Si Si O Si Si O O O O Si O O O O O Si O O O O O Si Si Si Si O O O O O O O O Si O O Si Si Si O O Si O Si O O Hf O Hf Hf Hf Hf O Hf O Hf Hf O O Hf O Hf O Hf O Hf O O Hf O O O Hf O Hf O O O O O O O O O O Hf O O O O O O O O O O O Hf Hf Hf O Hf O O Hf O O O O Hf O Hf O Hf O O O O O Tb O Tb O Tb O O W W W O O O O Tb O O O W O O O O O", "tags": "01010000100110100100010101110100001000111101111011010101101111101001001111221122122112121211222211111221222112212122211112221221111212111222212111111111111111111111111111", "positions_angstrom": [[2.121, 7.28, 5.204], [6.716, 8.55, 9.904], [10.264, 1.556, 7.939], [8.185, 0.498, 12.531], [2.691, 8.242, 7.694], [8.355, 8.876, 6.759], [4.831, 10.38, 6.088], [0.05, 10.174, 5.979], [5.464, 0.201, 12.792], [6.27, 8.581, 8.327], [0.687, 0.964, 6.716], [4.566, 7.996, 13.434], [1.423, 2.486, 9.84], [10.127, 7.461, 5.575], [2.351, 7.194, 11.038], [0.096, 8.623, 7.991], [5.405, 4.219, 6.354], [4.519, 5.267, 9.97], [1.073, 3.748, 7.544], [0.381, 2.865, 8.698], [3.674, 9.359, 5.51], [9.153, 3.367, 10.877], [3.021, 3.514, 5.681], [7.673, 9.856, 10.125], [0.8, 4.905, 5.22], [7.741, 2.38, 15.628], [7.211, 6.277, 12.861], [6.947, 0.207, 13.54], [0.868, 6.426, 5.788], [5.694, 5.148, 11.057], [1.425, 3.586, 5.969], [3.498, 0.993, 8.311], [4.831, 1.484, 5.614], [4.603, 10.494, 7.68], [5.55, 8.707, 11.037], [6.742, 6.724, 6.597], [9.913, 8.779, 6.529], [4.023, 2.496, 7.913], [3.492, 1.137, 9.918], [3.601, 3.959, 10.04], [10.08, 0.013, 10.755], [8.258, 4.692, 11.26], [6.857, 8.356, 6.841], [3.664, 6.615, 10.304], [0.676, 6.592, 15.624], [9.77, 3.763, 9.434], [7.405, 7.103, 10.276], [1.055, 6.288, 7.407], [1.277, 5.008, 15.723], [7.102, 5.869, 11.327], [1.317, 7.613, 8.297], [8.484, 0.476, 10.944], [0.813, 2.128, 5.566], [1.987, 6.509, 12.41], [2.126, 0.716, 7.458], [6.441, 8.599, 18.847], [2.773, 2.544, 12.096], [6.137, 9.443, 5.845], [8.296, 2.01, 10.497], [1.23, 7.234, 9.854], [9.683, 7.093, 16.184], [10.097, 3.202, 12.171], [0.955, 0.261, 13.238], [5.452, 5.758, 6.968], [5.459, 9.056, 12.626], [3.242, 7.932, 6.176], [4.287, 6.706, 6.361], [6.908, 9.029, 13.551], [4.372, 2.923, 6.37], [5.309, 5.519, 8.574], [2.888, 2.571, 10.54], [0.932, 4.299, 17.134], [3.661, 9.528, 21.285], [5.333, 5.332, 20.341], [1.887, 2.895, 22.858], [3.637, 4.31, 23.343], [0.108, 1.913, 17.686], [7.711, -0.112, 19.487], [3.637, 9.557, 23.357], [5.391, 5.422, 23.063], [5.284, 8.508, 20.642], [8.886, 2.892, 22.862], [0.137, 4.307, 23.343], [1.87, 7.305, 20.569], [3.875, 4.173, 21.248], [1.886, 0.17, 23.061], [8.643, 7.268, 20.938], [3.636, 8.183, 24.829], [0.022, 5.306, 18.735], [7.133, 2.934, 24.816], [2.908, 0.143, 19.62], [3.534, 1.695, 20.793], [8.888, 1.641, 24.445], [1.886, 8.143, 22.873], [3.633, 2.938, 24.814], [0.138, 9.555, 23.357], [6.887, 0.199, 17.563], [6.889, 4.084, 21.246], [8.894, 5.432, 20.037], [8.765, 3.429, 20.641], [3.993, 9.013, 18.796], [7.139, 4.307, 23.347], [0.136, 5.741, 24.874], [7.651, 1.678, 20.454], [3.637, 0.498, 24.874], [5.384, 2.897, 22.859], [5.384, 8.145, 22.874], [5.454, 8.617, 16.2], [5.486, 3.39, 19.193], [0.138, 0.497, 24.875], [0.14, 2.936, 24.814], [10.313, 8.354, 12.623], [1.887, 6.888, 24.453], [1.4, 9.364, 20.123], [7.142, 5.741, 24.877], [8.887, 0.164, 23.066], [5.389, 0.17, 23.063], [1.786, 5.149, 19.851], [9.56, 0.451, 18.655], [0.143, 3.725, 21.309], [6.634, 6.794, 20.854], [8.888, 5.42, 23.059], [8.885, 8.141, 22.872], [3.637, 5.742, 24.873], [2.063, 3.302, 20.686], [7.136, 9.555, 23.359], [5.387, 1.645, 24.444], [5.504, 0.346, 19.743], [0.142, 9.142, 18.4], [1.6, 1.986, 19.256], [0.109, 6.948, 21.298], [1.888, 1.646, 24.443], [7.155, 9.37, 21.261], [1.886, 5.422, 23.058], [3.389, 1.257, 14.614], [5.336, 5.702, 18.381], [5.52, 2.181, 20.734], [7.137, 0.496, 24.879], [8.888, 6.888, 24.453], [0.137, 8.183, 24.829], [5.389, 6.89, 24.454], [4.05, 0.491, 17.241], [7.132, 8.182, 24.83], [7.924, 3.509, 14.503], [9.684, 3.313, 18.842], [8.648, 6.757, 14.988], [1.347, 2.476, 13.649], [2.755, 5.32, 15.202], [2.624, 7.257, 14.338], [0.463, 4.254, 14.541], [9.088, 4.935, 13.573], [1.268, 1.676, 15.869], [5.672, 5.289, 15.81], [0.693, 9.639, 11.933], [5.385, 4.208, 17.239], [2.653, 0.435, 15.965], [0.95, 7.26, 18.708], [3.971, 6.874, 20.636], [1.538, 0.008, 17.717], [9.03, 8.677, 19.607], [6.484, 7.064, 14.805], [7.086, 1.034, 14.873], [6.672, 2.924, 16.748], [3.835, 3.54, 16.983], [5.44, 9.624, 17.659], [9.838, 8.622, 16.632], [2.307, 8.88, 11.39], [2.352, 9.305, 15.325], [9.296, 6.144, 17.411], [9.125, 1.99, 16.324]]}, "notes_on_the_results": {"known_limit": "Where our DFT code holds a lanthanide's 4f shell in the core, it uses pslibrary's PAW files with an added f projector. That projector was set by agreement with VASP, so a repeat in VASP isn't wholly independent. "}, "run_times": ["melt and quench of 2 cells with the learned potential PET-MAD, 64 runs (170 atoms): 2,822 to 5,839 s each on 4 vCPUs (AMD EPYC, Intel Xeon).", "r²SCAN relaxation in our DFT code, 128 runs (170 atoms): 163 to 1,241 s each on 16 vCPUs (AMD EPYC, Intel Xeon).", "HSE06 single point in our DFT code, 3 runs (170 atoms): 606 to 1,069 s each on 16 vCPUs (AMD EPYC, Intel Xeon)."]}